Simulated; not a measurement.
{"formula": "Ni2Pd6Au", "space_group": "C2/m", "property": "Bader charges", "method": {"name": "r²SCAN, with Bader's analysis of the density", "program": "our DFT code", "known_error": "In our tests on over 100 crystals, our DFT code's and VASP's mean charges of an element differed by 0.01 e in the median, and by about 0.3 e at most, in perchlorates, where our DFT code's match a calculation with all the electrons."}, "notes": ["Sites are numbered by element in the order of the structure's list, and are given only where an element's atoms differ by 0.05 e or more.", "A Bader charge is not an oxidation state: in a salt it's usually smaller, and in an alloy it also counts how the atoms share the space.", "Our own script averages the atoms' charges, and gives any maximum of the density on a bond between two like atoms of a non-metal or metalloid to those atoms.", "Electrons between the atoms, as in an electride, count as an atom's unless the density has a maximum there.", "The values leave out spin–orbit coupling.", "The remaining notes are on the crystal's structure and ground state.", "r²SCAN can give a metal moments that are too large, or that the real one lacks, and can choose the wrong order."], "structure": {"cell": {"a": 8.74, "b": 3.907, "c": 8.145, "beta": 110.64}, "sites": [["Ni", "4i", 0.3421, 0, 0.443], ["Pd", "4i", 0.0198, 0, 0.3481], ["Pd", "4i", 0.3151, 0, 0.7539], ["Pd", "4i", 0.3395, 0, 0.1218], ["Au", "2a", 0, 0, 0]], "relaxed_in": "r²SCAN", "starting_structure": "a calculated one from the Alexandria database"}, "values": {"mean_charges_e": {"Ni": 0.38, "Pd": -0.09, "Au": -0.19}, "charges_of_unlike_sites_e": {"Pd1": -0.15, "Pd2": -0.1, "Pd3": -0.03}, "mean_basin_volumes_Å3": {"Ni": 10.9, "Pd": 15.2, "Au": 17.3}}, "ground_state": {"method": "r²SCAN", "program": "our DFT code", "energy_above_hull_meV_per_atom": 15, "magnetic_order": "ferromagnetic"}, "run_times": {"this_property": ["Our DFT code, r²SCAN single point with Bader charges (9 atoms, 810 k-points, spin-polarised): 42 s on 16 vCPUs (Intel Xeon)."]}}